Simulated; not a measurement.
{"formula": "Sr2SnS4", "space_group": "Ama2", "property": "point defect", "of": {"defect": "Li on Sr's site", "site": ["Sr", "4b", 0.25, 0.1912, 0.4607]}, "method": {"name": "HSE06 supercell at one k-point, with the atoms held where r²SCAN+rVV10 left them after a search in PBEsol, and corrected for its size", "program": "VASP 6.6.1, with our DFT code for the band gap and the permittivities, and pydefect 0.10.1 for the correction"}, "notes": ["Charges from +1 to −1 were calculated, in a supercell of 56 atoms whose images lie 12.3 Å apart. There, at one mean-value k-point, away from Γ, VASP relaxed twelve defect structures with PBEsol, and then, with r²SCAN+rVV10, the best at each charge that the defect held. A relaxation stops, often at its first step in the second functional, once it is predicted to gain under 4 meV more in the first or 8 meV in the second, and that gain is counted. One that runs out of steps may have up to 50 meV left. The size correction (after Kumagai and Oba) uses a static permittivity of 10.5 to 11.2 by axis. Of two sites it is on the one that is lowest at a charge of −1, by 0.27 eV in PBEsol. Its other charges were started only there, and on another site its levels may differ.", "This Li has no valence electron left to give once the defect's charge is −1, so at +1 the further holes are on the host's atoms. Only the nearest neighbours are listed, so longer bonds may be left out.", "The remaining notes are on the crystal's structure and ground state.", "The gap in r²SCAN+rVV10 is typically 20 to 30% too narrow, by our tests."], "caution": "Some of these results are doubtful; see the notes after them.", "structure": {"cell": {"a": 9.981, "b": 10.312, "c": 7.269}, "sites": [["Sr", "4a", 0, 0, 0], ["Sr", "4b", 0.25, 0.1912, 0.4607], ["Sn", "4b", 0.25, 0.2773, 0.9725], ["S", "4b", 0.25, 0.0701, 0.8145], ["S", "4b", 0.25, 0.4396, 0.7378], ["S", "8c", 0.0546, 0.2742, 0.1646]], "relaxed_in": "r²SCAN+rVV10", "starting_structure": "a measured one from the Crystallography Open Database"}, "values": {"host_band_gap_eV": 3.61, "stable_charges": [1, -1], "transition_levels": [{"charges": "+1/-1", "above_valence_band_eV": 0.91, "below_conduction_band_eV": 2.7}]}, "ground_state": {"method": "r²SCAN+rVV10", "program": "our DFT code", "energy_above_hull_meV_per_atom": 20, "magnetic_order": "none"}, "notes_on_the_results": {"notes": ["VASP then ran HSE06 on four of the defect's structures and on the perfect cell, with the atoms held. Those are the states that were stable in r²SCAN or might become so, and the hybrid hasn't tested any other charge. The valence-band top is the perfect cell's highest level, moved by r²SCAN's step from its k-point to the true top, and the gap of 3.6 eV is HSE06's by our DFT code. These values leave out spin–orbit coupling, which narrows the ground state's gap by 0.02 eV.", "As the Fermi level rises through the gap, the defect's charge goes from +1 to −1. (+1/−1) lies 0.91 eV above the valence-band top and 2.70 eV below the conduction-band bottom. It takes more than one electron at once (negative U), and there the charge 0 lies 0.41 eV higher.", "Counting from the valence-band top, the study from r²SCAN+rVV10's energies, in the same gap, has (+1/−1) at 0.81 eV.", "At a charge of −1, it has 4 S at 2.56 to 2.69 Å, where Sr had 7 S at 2.86 to 3.40 Å (of which 3 S are now 4.16 to 4.66 Å away), and lies 1.2 Å off the site. At a charge of +1, it has 4 S at 2.47 to 2.70 Å, where Sr had 7 S at 2.86 to 3.40 Å (of which 3 S are now 3.82 to 4.22 Å away), and lies 0.7 Å off the site, and one S atom has moved 1.7 Å off its site, and two S have formed a bond of 2.09 Å.", "HSE06 often makes so wide a gap too narrow, by a few tenths of an eV or, in the widest, by over 2 eV, so levels may lie further from one edge or both than is given, and one just inside the true gap may be missed."], "on_the_method": {"known_error": "Only two deep acceptors' levels were checked, which were 0.06 and 0.13 eV deeper than measured."}}, "run_times": {"this_property": ["Our DFT code, r²SCAN single point, 2 runs (14 atoms): 14 s (32 k-points) and 26 s (108 k-points) on 4 vCPUs (AMD EPYC).", "Our DFT code, r²SCAN single point with band energies (14 atoms, 32 k-points, bands at 55 k-points): 16 s on 16 vCPUs (AMD EPYC).", "Our DFT code, r²SCAN single point with band energies (14 atoms, 32 k-points, bands at 15 k-points): 21 s on 4 vCPUs (AMD EPYC).", "Our DFT code, HSE06 single point with band energies (14 atoms, 18 k-points, bands at 2 k-points): 54 s on 16 vCPUs (AMD EPYC).", "Our DFT code, r²SCAN single point with band energies (14 atoms, 63 k-points, bands at 4 k-points): 15 s on 4 vCPUs (AMD EPYC).", "Our DFT code, r²SCAN DFPT Γ-point phonons, permittivity and Born charges with their ground state (14 atoms, 32 k-points, further k-points of its own for the field's response): 35 s on 16 vCPUs (AMD EPYC).", "pydefect, finite-size charge corrections, 29 runs: 2 to 3 s each on 4 vCPUs, summing to 66 s.", "Its runs, timed or not, include those on the perfect crystal, and the semilocal search for the defect's structures."]}}